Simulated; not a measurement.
{"formula": "Tl3BiNp2O9", "space_group": "P-3m1", "property": "band gap", "method": {"name": "HSE06, without phonons or spin–orbit coupling", "program": "dft", "known_error": "We have no test on such magnets, and in our tests on four magnetic dioxides of actinides HSE06 missed the measured gap by 0.3 eV on average."}, "notes": ["Spin–orbit coupling, which is left out, splits a partly filled f shell, and may change this gap markedly.", "The remaining notes are on the crystal's structure and ground state.", "A partly filled 5f shell has several states in r²SCAN, and a calculation can end in one that is up to 0.1 eV per atom above the lowest, with another gap and another ranking of the magnetic orders.", "The ground state's moments on neptunium are the spins alone, without the orbital moments that spin–orbit coupling brings. The real moments on neptunium, and their order, may be quite different, or they may vanish.", "r²SCAN puts the filled 5f levels of neptunium too high and the empty ones too low, so the real gap may be much wider than r²SCAN's, as it was by 1.5 to 2 eV in our tests of three dioxides.", "r²SCAN can choose the wrong magnetic order, or give one to a crystal that really has none."], "structure": {"cell": {"a": 6.125, "c": 7.522}, "sites": [["Tl", "1a", 0, 0, 0], ["Tl", "2d", "1/3", "2/3", 0.3395], ["Bi", "1b", 0, 0, 0.5], ["Np", "2d", "1/3", "2/3", 0.8384], ["O", "3e", 0.5, 0, 0], ["O", "6i", 0.1781, 0.8219, 0.6839]], "relaxed_in": "r²SCAN", "starting_structure": "a calculated one from the Alexandria database"}, "values": {"band_gap_eV": 2.57, "gap_type": "indirect", "valence_top_at": "A", "conduction_bottom_at": "H", "least_direct_gap_eV": 2.7, "least_direct_gap_at": "A", "band_gap_with_spin_orbit_eV": null}, "ground_state": {"method": "r²SCAN", "program": "dft", "energy_above_hull_meV_per_atom": 34, "band_gap_eV": 1.71, "band_gap_with_spin_orbit_eV": 1.17, "magnetic_order": "antiferromagnetic"}, "notes_on_the_results": {"notes": ["HSE06 with spin–orbit coupling isn't set up here for magnets. The change that the coupling makes in r²SCAN would leave a gap of 2.02 eV, but what it does to this partly filled shell there needn't hold in HSE06."]}, "run_times": {"this_property": ["HSE06 single point with band energies, 2 runs (15 atoms, 36 k-points, bands at 3 k-points, spin-polarised): 2.3 to 2.7 min each on 16 vCPUs (Intel Xeon).", "PBEsol+U single point, 2 runs (15 atoms, 18 k-points, spin-polarised): 28 to 29 s each on 4 vCPUs (Intel Xeon).", "PBEsol+U search for the lowest filling of the orbitals (15 atoms, 18 k-points, spin-polarised, light settings): 27 s on 4 vCPUs (Intel Xeon).", "Together these used 85 vCPU-minutes."]}}